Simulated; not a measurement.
{"formula": "Ba2HfZrO6", "space_group": "Fm-3m", "property": "electronic permittivity and Born charges", "method": {"name": "HSE06 perturbation theory, with the ions held, on the structure from r²SCAN", "program": "dft", "known_error": "In our tests of HSE06 on 19 crystals without moments, the electronic permittivity was typically 2% from the measured one, and at worst 35% too low."}, "notes": ["The indices and the reflectance, at normal incidence, hold well below the gap and above the vibrations, and the polarisability is by Clausius and Mossotti's relation.", "Tensors have x along a and y in the plane of a and b, and a Born tensor is that of the atom at its site's listed position, with a row for each direction of the field.", "The structure's stability wasn't tested in HSE06.", "The values leave out spin–orbit coupling.", "The remaining notes are on the crystal's structure and ground state.", "The gap in r²SCAN is typically 20 to 30% too narrow, by our tests."], "values": {"electronic_permittivity": 4.18, "refractive_index": 2.05, "principal_refractive_indices": [2.045, 2.045, 2.045], "birefringence": 0.0, "reflectance_below_the_gap": 0.118, "electronic_polarisability_Å3_per_formula_unit": 18.1, "electronic_permittivity_tensor": [[4.18, 0, 0], [0, 4.18, 0], [0, 0, 4.18]], "born_charges_e": [{"site": "Ba", "mean": 2.74}, {"site": "Hf", "mean": 5.8}, {"site": "Zr", "mean": 5.79}, {"site": "O", "mean": -2.84, "tensor": [[-4.56, 0, 0], [0, -1.98, 0], [0, 0, -1.98]]}]}, "structure": {"cell": {"a": 8.382}, "sites": [["Ba", "8c", 0.25, 0.25, 0.25], ["Hf", "4a", 0, 0, 0], ["Zr", "4b", 0.5, 0.5, 0.5], ["O", "24e", 0.2491, 0, 0]], "relaxed_in": "r²SCAN", "starting_structure": "a calculated one from the Alexandria database"}, "ground_state": {"method": "r²SCAN", "program": "dft", "energy_above_hull_meV_per_atom": 0, "magnetic_order": "none"}, "run_times": {"this_property": ["HSE06 single point (10 atoms, 16 k-points): 7 s on 16 vCPUs (AMD EPYC).", "HSE06 DFPT permittivity and Born charges with their ground state (10 atoms, 16 k-points, 32-point k-mesh for the field's response in a reduced basis, 384-point k-mesh for the sum of the electric susceptibility, 2×2×2 k-mesh for the exact exchange in that response): 4.2 min on 16 vCPUs (AMD EPYC).", "Together these used 69 vCPU-minutes."]}}